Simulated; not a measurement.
{"formula": "Bi6TeO12", "space_group": "R-3", "property": "point defect", "of": {"defect": "Te on Bi's site"}, "method": {"name": "r²SCAN+rVV10 supercell at one k-point, searched from several starting structures in PBEsol, corrected for its size, and set against HSE06's band edges", "program": "VASP 6.6.1, with our DFT code for the band edges and the permittivity, and pydefect 0.10.1 for the correction", "known_error": "This sort of defect wasn't checked systematically, but donors' levels deeper than 0.1 eV were 0.4 eV from measured ones on average, and anion vacancies' 0.6 eV; formation energies were 0.5 eV off for Schottky and Frenkel pairs, nearly all in halides, and a like calculation of neutral oxygen vacancies was 0.8 eV off."}, "notes": ["Charges from +1 to −1 were calculated, in a supercell of 76 atoms whose images lie 10.4 Å apart. There, at one mean-value k-point, away from Γ, VASP relaxed eleven defect structures with PBEsol, and then, with r²SCAN+rVV10, the best at each charge that the defect held. A relaxation stops, often at its first step in the second functional, once it is predicted to gain under 4 meV more in the first or 8 meV in the second, and that gain is counted. One that runs out of steps may have up to 50 meV left. The size correction (after Kumagai and Oba) uses a static permittivity of 21 to 40 by axis.", "Only the nearest neighbours are listed, so longer bonds may be left out. In such a compound of Bi, HSE06's gap may be too wide as well as too narrow, and the levels' depths err with it. The edges' error also passes into the formation energies of charged states, and of those with a shallow or localised carrier.", "The remaining notes are on the crystal's structure and ground state.", "Without spin–orbit coupling, a wide gap in r²SCAN+rVV10 of an oxide of Bi is typically within about 10% of the measured edge of absorption.", "With spin–orbit coupling a gap in r²SCAN+rVV10 is usually too narrow, so it needn't be nearer the real one than the gap without."], "structure": {"cell": {"a": 10.41, "c": 9.317}, "sites": [["Bi", "18f", 0.0465, 0.2393, 0.6558], ["Te", "3a", 0, 0, 0], ["O", "18f", 0.0428, 0.172, 0.8845], ["O", "18f", 0.039, 0.2019, 0.3902]], "relaxed_in": "r²SCAN+rVV10", "starting_structure": "a calculated one from the Open Quantum Materials Database"}, "values": {"host_band_gap_eV": 3.52, "stable_charges": [1, -1], "transition_levels": [{"charges": "+1/-1", "above_valence_band_eV": 2.16, "below_conduction_band_eV": 1.37}], "formation_energy_with_fermi_level_at_valence_band_top_eV": {"+1": -1.24, "0": 1.43, "-1": 3.08}, "formation_energy_with_fermi_level_in_mid_gap_eV": 0.53, "growth_for_these_energies": {"favours_the_defect": "most", "chemical_potentials_from_elements_at_0_K_eV": {"Te": -0.4, "Bi": -0.75}, "in_equilibrium_with": ["the phases into which the crystal would decompose, in its place", "solid Bi₂O₃ from the Materials Project", "solid Bi₆Te₂O₁₅", "solid Bi₂O₂(TeO₃) from the Materials Project"]}, "opposite_growth": {"chemical_potentials_from_elements_at_0_K_eV": {"Te": -2.33, "Bi": -1.72}, "in_equilibrium_with": ["the phases into which the crystal would decompose, in its place", "O₂ gas at 1000 K and 1 bar", "solid Bi₂O₃ from the Materials Project", "solid Bi₆Te₂O₁₅"], "adds_to_formation_energy_eV": 0.96}}, "ground_state": {"method": "r²SCAN+rVV10", "program": "our DFT code", "energy_above_hull_meV_per_atom": 17, "magnetic_order": "none"}, "notes_on_the_results": {"notes": ["Aligned by the mean electrostatic potential, HSE06's valence-band top lies 0.46 eV below r²SCAN+rVV10's, and its conduction-band bottom 0.27 eV above r²SCAN+rVV10's, whose gap is 2.79 eV with the supercell's settings. These values leave out spin–orbit coupling, which narrows the ground state's gap by 0.23 eV. Unless it is said below, a deep level stays put while those edges move, so its depth changes by that edge's shift.", "The level (+1/−1) takes more than one electron at once (negative U), and there the charge 0 lies 0.51 eV higher.", "At a charge of +1, it has 4 O at 1.90 to 2.26 Å, where Bi had 4 O at 2.17 to 2.50 Å, and lies 0.3 Å off the site. At a charge of −1, it has 4 O at 1.89 to 2.61 Å, where Bi had 4 O at 2.17 to 2.50 Å.", "These energies put the crystal 17 meV per atom above its competing phases of other formulas, which is within the functional's error, so it is taken as level with them, which narrows the chemical potentials' range or fixes them.", "O₂ is taken as no richer than at 1000 K and 1 bar, and all else is at 0 K. With the Fermi level less than 1.24 eV above the valence-band top, or less than 0.45 eV below the conduction-band bottom, its energy is below zero, so it would form until it had pushed the Fermi level back."]}, "run_times": {"this_property": ["Our DFT code, r²SCAN single point (19 atoms, 54 k-points): 9 s on 4 vCPUs (AMD EPYC).", "Our DFT code, r²SCAN single point (19 atoms, 144 k-points): 9 s on 16 vCPUs (AMD EPYC).", "Our DFT code, r²SCAN single point with band energies, 3 runs (19 atoms, 54 k-points): from 9 s (bands at 48 k-points) to 12 s (bands at 68 k-points) on 16 vCPUs (AMD EPYC), summing to 30 s.", "Our DFT code, r²SCAN single point with band energies (19 atoms, 80 k-points, bands at 4 k-points): 12 s on 4 vCPUs (AMD EPYC).", "Our DFT code, HSE06 single point with band energies (19 atoms, 54 k-points, bands at 3 k-points): 1.8 min on 16 vCPUs (AMD EPYC).", "Our DFT code, r²SCAN DFPT Γ-point phonons, permittivity and Born charges with their ground state (19 atoms, 54 k-points, further k-points of its own for the field's response): 49 s on 16 vCPUs (AMD EPYC).", "pydefect, finite-size charge corrections, 10 runs: 2 to 3 s each on 4 vCPUs, summing to 28 s.", "Its runs, timed or not, include those on the perfect crystal, and any on an element, but not those behind its hull of competing phases."]}}